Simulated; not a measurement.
{"formula": "Na4TeO5", "space_group": "P-1", "property": "dielectric response", "method": {"name": "r²SCAN perturbation theory, at 0 K", "program": "dft", "known_error": "In our tests against measurements, in r²SCAN, electronic permittivities of main-group and closed-shell compounds were typically 4% too high (65 crystals), and static ones under 20 were 4% off (85, mostly measured at room temperature)."}, "notes": ["The indices and the reflectance, at normal incidence, hold well below the gap and above the vibrations, and the polarisability is by Clausius and Mossotti's relation. A single permittivity is a mean over directions, and the single index and the reflectance follow from the mean electronic permittivity. The principal indices are listed lowest first, and the birefringence is their spread.", "Tensors have x along a and y in the plane of a and b, and a Born tensor is that of the atom at its site's listed position, with a row for each direction of the field. An element's sites are numbered in the structure's order.", "The listed frequencies are harmonic, at Γ and transverse, with each degenerate set given once. Stability away from Γ wasn't calculated.", "The values leave out spin–orbit coupling.", "The remaining notes are on the crystal's structure and ground state.", "The gap in r²SCAN is typically 20 to 30% too narrow, by our tests."], "structure": {"cell": {"a": 5.673, "b": 5.7, "c": 8.502, "alpha": 101.64, "beta": 108.89, "gamma": 102.53}, "sites": [["Na", "1a", 0, 0, 0], ["Na", "1g", 0, 0.5, 0.5], ["Na", "2i", 0.1878, 0.4825, 0.9009], ["Na", "2i", 0.1969, 0.0031, 0.4009], ["Na", "2i", 0.3833, 0.5038, 0.3035], ["Te", "2i", 0.4011, 0.9944, 0.7967], ["O", "2i", 0.0659, 0.7771, 0.7603], ["O", "2i", 0.2428, 0.2099, 0.6861], ["O", "2i", 0.2579, 0.7862, 0.1541], ["O", "2i", 0.4096, 0.7752, 0.5979], ["O", "2i", 0.4239, 0.1933, 0.0378]], "relaxed_in": "r²SCAN", "starting_structure": "a measured one from the Crystallography Open Database"}, "values": {"static_permittivity": 12.4, "electronic_permittivity": 2.86, "ionic_permittivity": 9.49, "refractive_index": 1.69, "principal_refractive_indices": [1.654, 1.688, 1.734], "birefringence": 0.08, "reflectance_below_the_gap": 0.066, "electronic_polarisability_Å3_per_formula_unit": 11.1, "static_permittivity_tensor": [[9.81, -5.03, 2.05], [-5.03, 14.1, -4.4], [2.05, -4.4, 13.1]], "electronic_permittivity_tensor": [[2.81, 0.05, 0.01], [0.05, 2.79, -0.06], [0.01, -0.06, 2.99]], "born_charges_e": [{"site": "Na1", "mean": 0.94, "tensor": [[1.29, -0.1, -0.04], [-0.05, 0.7, -0.05], [-0.01, -0.06, 0.83]]}, {"site": "Na2", "mean": 1.1, "tensor": [[0.85, -0.06, 0.19], [-0.07, 1.21, 0.03], [0.21, 0.08, 1.23]]}, {"site": "Na3", "mean": 1.05, "tensor": [[1.01, 0.06, 0.01], [0.01, 1.29, 0.12], [0.04, 0.05, 0.84]]}, {"site": "Na4", "mean": 1.01, "tensor": [[1.1, 0, 0.01], [-0.01, 0.75, -0.15], [0.01, -0.13, 1.17]]}, {"site": "Na5", "mean": 1.14, "tensor": [[1.09, 0.02, -0.1], [0.04, 1.25, 0.08], [-0.14, 0.12, 1.08]]}, {"site": "Te", "mean": 4.24, "tensor": [[3.99, 0.16, 0.01], [0.23, 3.81, -0.32], [0.01, -0.34, 4.91]]}, {"site": "O1", "mean": -1.64, "tensor": [[-1.9, -0.41, -0.15], [-0.41, -1.58, -0.05], [-0.21, -0.11, -1.43]]}, {"site": "O2", "mean": -1.65, "tensor": [[-1.51, 0.33, -0.23], [0.3, -1.84, 0.39], [-0.21, 0.35, -1.62]]}, {"site": "O3", "mean": -1.63, "tensor": [[-1.93, -0.47, -0.09], [-0.45, -1.6, -0.07], [-0.05, 0.01, -1.36]]}, {"site": "O4", "mean": -1.72, "tensor": [[-1.53, 0.16, 0.38], [0.14, -1.45, -0.27], [0.39, -0.28, -2.17]]}, {"site": "O5", "mean": -1.81, "tensor": [[-1.4, 0.22, 0.09], [0.21, -1.58, 0.28], [0.06, 0.32, -2.44]]}], "infrared_active_frequencies_cm-1": [45, 104, 158, 160, 179, 200, 203, 217, 224, 240, 242, 245, 267, 290, 297, 298, 319, 328, 354, 380, 386, 443, 452, 468, 479, 501, 589, 614, 633, 665], "permittivity_that_each_adds": [4.7, 1.29, 0.31, 0.01, 0.11, 0.11, 0.02, 0.17, 0.02, 0.01, 0.01, 0.03, 0.3, 0.17, 0.11, 0.11, 0.1, 0.06, 0.1, 0.41, 0.31, 0.12, 0.18, 0.19, 0.03, 0.08, 0.06, 0.18, 0.13, 0.04], "other_optical_frequencies_cm-1": [94, 133, 151, 174, 184, 201, 206, 214, 233, 240, 264, 277, 283, 291, 323, 326, 361, 387, 450, 457, 470, 474, 544, 598, 617, 633, 685], "highest_polar_longitudinal_frequency_cm-1": 706}, "ground_state": {"method": "r²SCAN", "program": "dft", "energy_above_hull_meV_per_atom": 0, "magnetic_order": "none"}, "notes_on_the_results": {"notes": ["Of the 9.49 that the ions add to the mean permittivity, 4.70 comes from the vibration at 45 cm⁻¹ (kinetic energy 92% Na) and 1.29 from that at 104 cm⁻¹ (87% Na). The polar vibrations' mean frequency, weighted by what each adds and taken over inverse squares, is 61 cm⁻¹.", "The lowest optical vibration's kinetic energy is 92% Na, and the highest one's 93% O.", "The structure's symmetry forbids piezoelectricity."]}, "run_times": {"this_property": ["r²SCAN DFPT Γ-point phonons, permittivity and Born charges with their ground state (20 atoms, 48 k-points, further k-points of its own for the field's response): 1.9 min on 16 vCPUs (Intel Xeon)."]}}